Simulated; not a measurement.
{"formula": "CuMnO3", "space_group": "P-1", "property": "band gap and magnetic moments under pressure", "method": {"name": "r²SCAN+U (U = 1.7 eV on Mn), from cells of slightly less and more volume with the shape and atoms relaxed, at 0 K", "program": "dft", "known_error": "In our tests of r²SCAN on nine mostly stiff crystals without moments, the gap's dE/d ln V was on average 1.0 eV from the measured one and its dE/dP 7 meV per GPa, though a soft crystal's error per GPa can be many times that, and those tests say nothing of a magnet's slopes."}, "notes": ["The remaining notes are on the crystal's structure and ground state.", "r²SCAN binds monovalent Cu in oxides too weakly against divalent Cu and the metal, by about 0.1 eV for each Cu atom in our test against measurement. So it makes Cu₂O unstable against CuO and Cu, though the real one is stable.", "r²SCAN+U can choose the wrong magnetic order, or give one to a crystal that really has none."], "caution": "Some of these results are doubtful; see the notes after them.", "structure": {"cell": {"a": 4.806, "b": 4.93, "c": 5.175, "alpha": 65.58, "beta": 88.4, "gamma": 62.39}, "sites": [["Cu", "2i", 0.141, 0.2243, 0.4364], ["Mn", "2i", 0.3421, 0.8131, 0.0248], ["O", "2i", 0.0477, 0.002, 0.2417], ["O", "2i", 0.2947, 0.255, 0.7754], ["O", "2i", 0.4185, 0.3628, 0.2213]], "relaxed_in": "r²SCAN+U (U = 1.7 eV on Mn)", "starting_structure": "a calculated one from the Materials Project"}, "values": {"gap_slope_with_pressure_meV_per_GPa": null, "gap_slope_with_log_volume_eV": null, "least_direct_gap_slope_with_log_volume_eV": 2.03, "log_moment_slope_with_log_volume": 0.42, "hydrostatic_bulk_modulus_GPa": 166}, "ground_state": {"method": "r²SCAN+U", "program": "dft", "energy_above_hull_meV_per_atom": 11, "band_gap_eV": 0.16, "magnetic_order": "ferrimagnetic"}, "notes_on_the_results": {"notes": ["With 1% less and more volume (steps of 0.01 in ln V), and the shape and atoms relaxed, in the same magnetic order, the pressure changes by +1.71 and −1.60 GPa, which is a bulk modulus of 166 GPa. Each 1% of volume changes a by 0.20%, b by 0.24% and c by 0.21%, and the angles too.", "The r²SCAN+U gap changes by −35 meV when squeezed and by +23 meV when stretched. Those make no single slope, as the top of the valence bands moves to another k-point when stretched. The squeezed side alone gives a dE/d ln V of 3.47 eV and the stretched side 2.30, and neither counts as a result.", "The least direct gap changes by −21 meV when squeezed and by +19 meV when stretched, so its dE/d ln V is 2.03 eV and its dE/dP is −12.2 meV per GPa.", "The integral of the spin density's size, which is 0.83 μB per atom, changes by −0.42% when squeezed and by +0.42% when stretched, so d ln m/d ln V is 0.42. The net moment doesn't change.", "The remaining notes are on the crystal's structure and ground state.", "The crystal's relaxation began in space group R-3 with 10 atoms in the primitive cell, and didn't keep that symmetry.", "The gap depends on the magnetic order: on the k-points of the final runs in r²SCAN+U, an order with opposed spins at +17.7 meV per Cu or Mn atom has a gap about 0.5 eV wider than the given order's.", "The crystal has moments on Cu, which has no U, and in our tests on such compounds so narrow a gap in r²SCAN+U was typically a seventh of HSE06's."]}, "run_times": {"this_property": ["r²SCAN+U relaxation in a fixed cell, 9 runs (20 atoms, 192 k-points, spin-polarised): from 43 s (2 steps) to 76 s (4 steps) on 16 vCPUs, summing to 9.3 min.", "r²SCAN+U single point, 3 runs (10 atoms, 432 k-points, spin-polarised): 14 to 15 s each on 16 vCPUs (AMD EPYC), summing to 44 s.", "r²SCAN+U single point with band energies, 3 runs (10 atoms, 432 k-points, bands at 658 k-points, spin-polarised): 16 to 26 s each on 16 vCPUs (AMD EPYC), summing to 59 s.", "Together these used 2.9 vCPU-hours."]}}